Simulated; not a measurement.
{"formula": "Ba4MgAg3", "space_group": "Pmm2", "property": "relaxed structure and formation energy", "method": {"name": "r²SCAN", "program": "dft", "known_error": "On alloys and other crystals with few anions or none in our tests, it missed measured formation enthalpies by 0.05 eV per atom and volumes by 1.5% on average. Its competing phases and elements may have used any of our builds. Put on one zero, their energies agreed within 0.13 meV per atom in nine of ten, but about one magnetic run in fifty ended in another state."}, "notes": ["A learned potential took the relaxation's first steps, and DFT finished it. No distortion of lower symmetry was looked for, except any that an order of spins or orbitals brings, so the crystal may be unstable against one.", "The hull is built from a list of measured and predicted phases of these elements, in the same method. Most of those were relaxed by a learned potential and then loosely by DFT, which in a few left the potential's cell as it was.", "In our tests the cohesive energies of 22 transition metals missed by 0.4 eV per atom on average, and a compound carries its elements' errors in proportion.", "The states at the Fermi level are averaged over about 0.1 eV.", "A label such as Ba1 counts that element's sites, in the structure's order.", "The formation energy is relative to bcc Ba, hcp Mg and fcc Ag.", "Our list of phases has no other structure of this formula, so none was compared."], "structure": {"cell": {"a": 4.802, "b": 4.987, "c": 12.849}, "sites": [["Ba", "1a", 0, 0, 0], ["Ba", "1b", 0, 0.5, 0.2633], ["Ba", "1c", 0.5, 0, 0.478], ["Ba", "1d", 0.5, 0.5, 0.7769], ["Mg", "1a", 0, 0, 0.687], ["Ag", "1b", 0, 0.5, 0.5686], ["Ag", "1c", 0.5, 0, 0.1941], ["Ag", "1d", 0.5, 0.5, 0.07]], "relaxed_in": "r²SCAN", "before_relaxation": {"source": "a calculated one from the Alexandria database", "space_group": "Pmm2", "cell": {"a": 4.797, "b": 5.017, "c": 12.925}, "sites": [["Ba", "1a", 0, 0, 0], ["Ba", "1b", 0, 0.5, 0.2669], ["Ba", "1c", 0.5, 0, 0.4818], ["Ba", "1d", 0.5, 0.5, 0.7781], ["Mg", "1a", 0, 0, 0.6903], ["Ag", "1b", 0, 0.5, 0.5715], ["Ag", "1c", 0.5, 0, 0.1982], ["Ag", "1d", 0.5, 0.5, 0.0691]]}}, "values": {"formation_energy_eV_per_atom": -0.19, "energy_above_hull_meV_per_atom": 28, "cohesive_energy_eV_per_atom": 2.5, "band_gap_eV": 0.0, "states_at_fermi_level_per_eV_per_atom": 0.75, "unenhanced_sommerfeld_coefficient_mJ_per_K2_per_mol_of_atoms": 1.77, "density_g_per_cm3": 4.84, "volume_Å3_per_atom": 38.46, "magnetic_order": "none", "dimensions_of_bonding": 3, "is_polar": true, "nearest_neighbours_Å": {"Mg–Ag": 2.92, "Ag–Ag": 2.96, "Ba–Ag": 3.45, "Ba–Mg": 3.6}, "neighbours": {"Ba1": "6 Ag (2 at 3.46 and 4 at 3.58 Å), 1 Mg at 4.02 Å and 6 Ba (2 at 4.20 and 4 at 4.49 Å)", "Ba2": "7 Ag (2 at 3.45, 4 at 3.57 and 1 at 3.92 Å) and 6 Ba (2 at 4.20 and 4 at 4.43 Å)", "Ba3": "2 Mg at 3.60 Å, 5 Ag at 3.65 Å and 4 Ba at 4.43 Å", "Ba4": "3 Ag (2 at 3.60 and 1 at 3.77 Å), 4 Mg at 3.65 Å and 6 Ba (4 at 4.49 and 2 at 4.58 Å)", "Mg": "2 Ag at 2.92 Å (117° apart) and 7 Ba (2 at 3.60, 4 at 3.65 and 1 at 4.02 Å)", "Ag1": "2 Mg at 2.92 Å (117° apart) and 7 Ba (2 at 3.60, 4 at 3.65 and 1 at 3.92 Å)", "Ag2 and Ag3": "2 Ag at 2.96 Å (115° apart) and 7 Ba at 3.45 to 3.77 Å"}, "lowest_mixture_of_other_formulas": [{"formula": "BaAg", "space_group": "Pnma", "share_of_atoms": 0.75, "formation_energy_eV_per_atom": -0.267, "structure_is_from": "the Materials Project"}, {"formula": "BaMg2", "space_group": "P6_3/mmc", "share_of_atoms": 0.188, "formation_energy_eV_per_atom": -0.097, "structure_is_from": "the Materials Project"}, {"formula": "Ba", "share_of_atoms": 0.062}], "energy_above_that_mixture_meV_per_atom": 28}, "notes_on_the_results": {"notes": ["The relaxed crystal is itself among the listed phases, one from Alexandria.", "No lower state came from starting with parallel spins."]}, "run_times": {"relaxation_and_ground_state": ["The learned potential PET-MAD, first guess at the structure, which DFT may not use (8 atoms): 18 s on 4 vCPUs (AMD EPYC).", "r²SCAN single point, 4 runs (8 atoms): from 13 s (100 k-points, light settings) to 92 s (32 k-points, spin-polarised) on 4 vCPUs (AMD EPYC), summing to 3.5 min.", "r²SCAN relaxation, 2 runs (8 atoms): 23 s (288 k-points, 5 steps) and 25 s (128 k-points, 6 steps) on 16 vCPUs (AMD EPYC).", "r²SCAN single point with band energies (8 atoms, 168 k-points, bands at 156 k-points): 13 s on 16 vCPUs (AMD EPYC).", "Together these used 31 vCPU-minutes."]}}